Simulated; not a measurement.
{"formula": "Ca8In2Si", "space_group": "Immm", "property": "plasma frequency and Fermi velocity", "method": {"name": "r²SCAN", "program": "The DFT code and BoltzTraP2 26.3.1", "known_error": "In our tests on 28 metals, its plasma frequencies missed the measured ones by 13% in the median and were mostly too high, most of all in the magnets Fe and FeSn, at 1.7 and 2.6 times the measured."}, "notes": ["BoltzTraP2 interpolated the bands from 308 irreducible k-points. The sums over the Fermi surface are at 300 K, without spin–orbit coupling. The plasma frequency is Drude's, unscreened. All electrons are taken to have one mean free path λ, which isn't calculated. Correlations that make electrons heavier are left out.", "These are the figures of the magnetic order that is given, and can change much with that order."], "caution": "The crystal's structure or ground state is in some doubt; see the notes after the results.", "structure": {"cell": {"a": 5.491, "b": 7.391, "c": 17.096}, "sites": [["Ca", "4g", 0, 0.2481, 0], ["Ca", "4i", 0, 0, 0.1981], ["Ca", "8l", 0, 0.2383, 0.3675], ["In", "4j", 0.5, 0, 0.3193], ["Si", "2b", 0, 0.5, 0.5]], "relaxed_in": "r²SCAN", "starting_structure": "a calculated one from the Alexandria database"}, "values": {"plasma_frequency_eV": 1.6, "rms_fermi_velocity_1e5_m_per_s": 3.19, "resistivity_times_mean_free_path_1e-16_ohm_m2": 64.8, "lowest_plasma_frequency_eV": 1.3, "highest_plasma_frequency_eV": 1.85, "resistivity_times_mean_free_path_along_best_axis_1e-16_ohm_m2": 49.1, "resistivity_times_mean_free_path_along_worst_axis_1e-16_ohm_m2": 104, "spin_polarisation_of_current_percent": 21}, "ground_state": {"method": "r²SCAN", "program": "dft", "energy_above_hull_meV_per_atom": 78, "magnetic_order": "ferromagnetic", "kind_of_order_is_decided_in_this_method": false}, "notes_on_the_results": {"notes": ["The plasma frequency is 1.85 eV along a, 1.60 along b and 1.30 along c, with a root mean square of 1.60.", "The resistivity times λ is 49.1 × 10⁻¹⁶ Ω m² along a, 61.6 along b and 104 along c, with a harmonic mean of 64.8.", "The mean plasma frequency is 1.24 eV for the majority spin and 1.00 eV for the minority spin, which add in squares. In these sums the two spins have 0.19 and 0.12 states per eV and atom, with root-mean-square velocities of 3.17 and 3.22 × 10⁵ m/s. With one relaxation time, the current's spin polarisation is 21%, in favour of the majority spin.", "The remaining notes are on the crystal's structure and ground state.", "The magnetic order is undecided, since a rougher run with opposed spins, which are slight within the atomic spheres, ended near or below parallel spins and wasn't followed up. DFT often gives a metal weak moments that the real one lacks, so this one's may not be real."]}, "run_times": {"this_property": ["r²SCAN single point with band energies, 5 runs (11 atoms, 243 k-points, spin-polarised): from 24 s (bands at 110 k-points) to 61 s (bands at 320 k-points) on 16 vCPUs, summing to 3.2 min.", "BoltzTraP2, band interpolation and Boltzmann transport, 3 runs (11 atoms, 10 bands): from 3 s (48 irreducible k-points) to 5 s (308 irreducible k-points) on 4 vCPUs (AMD EPYC), summing to 11 s.", "Together these used 52 vCPU-minutes."]}}